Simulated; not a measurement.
{"formula": "Hf5AlSn2", "space_group": "I4/mcm", "property": "orbital make-up of the electronic states", "method": {"name": "r²SCAN, with Löwdin's projections of the states", "program": "our DFT code", "known_error": "In our tests on 61 crystals, our DFT code and VASP agreed within 0.05 eV on a centre and 1 point on a share nine times in ten, but another choice of orbitals often changes a share by 10 to 60% of itself, and typically moves a centre by 0.1 eV, or by 0.3 for an early metal's d and 0.7 for a metal's p."}, "notes": ["Our DFT code projects the states on free atoms' orbitals, made orthogonal by Löwdin's method, and our own script averages over energy, so counts and shares are approximate.", "A shell's centre is the mean energy of the middle 80% of its filled states, over all its element's atoms, and its marks are the means around their 10% and 90% points. Its count includes its share of the bonds, so a formally empty shell has one too.", "Energies are from the Fermi level, and states are counted down to −17 eV. A shell may have gaps between its marks, so its centre is a mean and needn't be a level. Weight in a distant band can pull a mark far out, and the centre too.", "Densities of states are of both spins, and are converged to about 5%, except beside narrow peaks and in dips. Those at the Fermi level are averaged over about 0.1 eV, so beside a steep edge they take in its tail.", "The rest of the states lies in shells that aren't named, such as most elements' outer s, or in no orbital, as between the atoms. Most metals' empty p shells aren't projected on, so their neighbours' counts and shares take in part of that weight.", "These states are calculated without spin–orbit coupling, which would split Hf 5d and Sn 5p."], "structure": {"cell": {"a": 11.034, "c": 5.516}, "sites": [["Hf", "4b", 0, 0.5, 0.25], ["Hf", "16k", 0.0759, 0.2158, 0], ["Al", "4a", 0, 0, 0.25], ["Sn", "8h", 0.1647, 0.6647, 0]], "relaxed_in": "r²SCAN", "starting_structure": "a calculated one from the Materials Cloud three-dimensional crystals database, as copied in the data set Massive Atomic Diversity"}, "values": {"filled_shells": {"Hf 5d": {"electrons_per_atom": 3.1, "centre_eV": -1.65, "lower_mark_eV": -5.1, "upper_mark_eV": -0.2}, "Al 3p": {"electrons_per_atom": 2.4, "centre_eV": -2.51, "lower_mark_eV": -5.8, "upper_mark_eV": -0.8}, "Sn 5s": {"electrons_per_atom": 1.2, "centre_eV": -8.08, "lower_mark_eV": -9.2, "upper_mark_eV": -5.0}, "Sn 5p": {"electrons_per_atom": 3.0, "centre_eV": -2.88, "lower_mark_eV": -5.1, "upper_mark_eV": -1.2}}, "states_at_the_fermi_level_per_eV_per_atom": 0.83, "mean_states_per_eV_per_atom_in_ranges_from_the_fermi_level": {"−1.5 to 0 eV": 0.85, "−0.3 to 0 eV": 0.87, "0 to 0.3 eV": 0.58, "0 to 1.5 eV": 0.56}, "shares_at_the_fermi_level_percent": {"Hf 5d": 86, "Sn 5p": 4, "Al 3p": 2, "the rest": 7}, "states_at_the_fermi_level_per_eV_per_atom_of_its_element": {"Hf 5d": 1.14, "Al 3p": 0.15, "Sn 5s": 0.013, "Sn 5p": 0.14}}, "ground_state": {"method": "r²SCAN", "program": "our DFT code", "energy_above_hull_meV_per_atom": 0, "magnetic_order": "none"}, "notes_on_the_results": {"notes": ["Within 1.5 eV of the Fermi level the density of states, per eV and atom and averaged over about 0.1 eV, is highest (1.19) at −0.55 eV. It stays above half of that from −1.13 to +0.13 eV. Within 1.5 eV of the Fermi level it is lowest (0.31) at +1.45 eV."]}, "run_times": {"this_property": ["Our DFT code, r²SCAN single point with density of states (16 atoms, 7×7×7 k-mesh, 13×13×13 k-mesh for the density of states): 1.8 min on 16 vCPUs (AMD EPYC)."]}}